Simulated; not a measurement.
{"formula": "Bi6MgO8(SO4)2", "space_group": "C2", "property": "point defect", "of": {"defect": "N on O's site", "site": ["O", "4c", 0.1192, 0.6775, 0.1723]}, "method": {"name": "r²SCAN supercell at one k-point, searched from several starting structures in PBEsol, corrected for its size, and set against HSE06's band edges", "program": "VASP 6.6.1, with our DFT code for the band edges and the permittivity, and pydefect 0.10.1 for the correction", "known_error": "Twenty-four acceptors' levels were 0.26 eV from measured ones on average, and mostly too deep; formation energies were 0.5 eV off for Schottky and Frenkel pairs, nearly all in halides, and a like calculation of neutral oxygen vacancies was 0.8 eV off."}, "notes": ["The remaining notes are on the crystal's structure and ground state.", "With spin–orbit coupling a gap in r²SCAN is usually too narrow, so it needn't be nearer the real one than the gap without."], "caution": "Some of these results are doubtful; see the notes after them.", "values": {"host_band_gap_eV": 4.3, "stable_charges": null, "transition_levels": [{"charges": "+3/+2", "above_valence_band_eV": 0.39, "below_conduction_band_eV": 3.92}, {"charges": "+2/+1", "above_valence_band_eV": null, "below_conduction_band_eV": null}, {"charges": "+1/-1", "above_valence_band_eV": null, "below_conduction_band_eV": null}], "formation_energy_with_fermi_level_at_valence_band_top_eV": {"+3": -0.35, "+2": 0.03, "+1": null, "0": 3.49, "-1": 4.86}, "formation_energy_with_fermi_level_in_mid_gap_eV": 2.71, "growth_for_these_energies": {"favours_the_defect": "most", "chemical_potentials_from_elements_at_0_K_eV": {"N": -1.03, "O": -2.12}, "in_equilibrium_with": ["N₂ gas at 1000 K and 1 bar", "solid Bi₁₄O₂₀(SO₄) from the Materials Project", "solid MgO from the Materials Project", "solid Bi₂O₂S from the Materials Project"]}, "unpaired_electrons": {"+3": 0, "+2": 1, "+1": 0, "-1": 0}, "capture_of_a_carrier": {"charge_before": 0, "captures": "electron", "zero_phonon_line_eV": 2.93, "relaxation_energy_eV": 1.21, "mean_phonon_energy_meV": 70, "huang_rhys_factor": 17.3, "classical_barrier_to_nonradiative_capture_eV": 0.61, "emission_peak_if_radiative_eV": 1.72, "emission_width_at_300_K_eV": 0.73}}, "structure": {"cell": {"a": 15.557, "b": 5.543, "c": 11.347, "beta": 131.85}, "sites": [["Bi", "4c", 0.0221, 0, 0.6947], ["Bi", "4c", 0.1535, 0.5054, 0.6457], ["Bi", "4c", 0.1608, 0.5787, 0.9906], ["Mg", "2a", 0, 0.9898, 0], ["S", "4c", 0.142, 0.4674, 0.2733], ["O", "2b", 0, 0.2774, 0.5], ["O", "2b", 0, 0.7558, 0.5], ["O", "4c", 0.0696, 0.4965, 0.3145], ["O", "4c", 0.093, 0.9313, 0.9436], ["O", "4c", 0.1061, 0.2437, 0.1776], ["O", "4c", 0.1192, 0.6775, 0.1723], ["O", "4c", 0.1622, 0.7286, 0.8111], ["O", "4c", 0.1729, 0.2339, 0.8141], ["O", "4c", 0.2348, 0.9551, 0.5871]], "relaxed_in": "r²SCAN", "starting_structure": "a guess, made by putting other elements into another crystal's structure, and relaxing or resizing it with learned potentials"}, "ground_state": {"method": "r²SCAN", "program": "our DFT code", "energy_above_hull_meV_per_atom": 0, "magnetic_order": "none"}, "notes_on_the_results": {"notes": ["Charges from +3 to −1 were calculated, in a supercell of 75 atoms whose images lie 11.3 Å apart. There, at one mean-value k-point, away from Γ, VASP relaxed 20 defect structures with PBEsol, and then, with r²SCAN, the best at each charge that the defect held. A relaxation stops, often at its first step in the second functional, once it is predicted to gain under 4 meV more in the first or 8 meV in the second, and that gain is counted. One that runs out of steps may have up to 50 meV left. The size correction (after Kumagai and Oba) uses a static permittivity of 13 to 28 by axis. Of three sites it is on the one that is lowest at a charge of −1, by 0.29 and 0.36 eV in PBEsol. Its other charges were started only there, and on another site its levels may differ. Of the nine sites that O has, only three were calculated.", "Aligned by the mean electrostatic potential, HSE06's valence-band top lies 0.55 eV below r²SCAN's, and its conduction-band bottom 0.23 eV above r²SCAN's, whose gap is 3.52 eV with the supercell's settings. These values leave out spin–orbit coupling, which narrows the ground state's gap by 0.33 eV. Unless it is said below, a deep level stays put while those edges move, so its depth changes by that edge's shift.", "At a charge of −1, it has 1 S at 1.53 Å, 1 Mg at 2.20 Å and 1 Bi at 2.29 Å, where O had 1 S at 1.50 Å and 1 Mg at 2.33 Å. At a charge of +2, with one unpaired electron and 85% of the atoms' spin on one N and one O, it has 1 O at 1.31 Å, where O had 1 S at 1.50 Å (of which 1 S is now 1.71 Å away), and one O atom has moved 1.7 Å towards the defect's site. At a charge of +3, it has 1 O at 1.23 Å, where O had 1 S at 1.50 Å (of which 1 S is now 1.79 Å away), and one O atom has moved 1.8 Å towards the defect's site.", "At a charge of 0 the defect can capture an electron from the conduction-band bottom, which frees 2.93 eV. The atoms then move, by 3.5 amu^½ Å in mass-weighted distance, and give 1.21 eV to phonons, so the emission peaks at 1.72 eV. Of that relaxation, 0.37 eV is the correction for the cell's size, mostly for the ions' polarisation beyond it. The motion and its forces are only those within the cell. By the forces that set off that motion, the phonons' mean energy is 70 meV, and so the Huang–Rhys factor is 17. That makes the band 0.69 eV wide at half its height in the cold, and 0.73 eV at 300 K. The two states' parabolas cross 0.61 eV up, which is the classical barrier to capture without light. Any error in HSE06's gap passes into these energies. This capture is at the level (0/−1), 1.37 eV above the valence-band top and 2.93 eV below the conduction-band bottom. That isn't among the levels above, since the state at a charge of 0 misses being stable by 0.24 eV where it comes nearest. In that state, with one unpaired electron and 65% of the atoms' spin on one N, it has 1 S at 1.57 Å, where O had 1 S at 1.50 Å. Stiff modes rule the phonons' mean energy, so the Huang–Rhys factor is a lower bound. The electron is taken from its band's edge, though by this method it first traps itself in this crystal, by 0.18 eV, which would lower the zero-phonon line by as much. In our tests in GaN, this method's emission peaks were 0.15 to 0.9 eV too low.", "The closed shell at a charge of +1 came out unstable beside a stable open one, from whose structure it wasn't started. So a lower form or spin of it may have been missed, and its energy and levels aren't settled.", "These numbers aren't settled, and are only for information. The charges that came out stable are +3, +2 and −1. With the Fermi level at the valence-band top, the formation energy came out at 1.86 eV at a charge of +1. Counted from the valence-band top, the runs put the level (+2/−1) at 1.61 eV.", "N₂ and O₂ are taken as no richer than at 1000 K and 1 bar, and all else is at 0 K. With the Fermi level less than 0.12 eV above the valence-band top its energy is below zero, so it would form until it had pushed the Fermi level back.", "The level (+3/+2) lies inside r²SCAN's own valence band, and would leave the gap if it moved with that edge to HSE06's. By this method, the last hole at a charge of +3 is bound hardly more deeply, if at all, than one that traps itself in the perfect crystal, which gains 0.67 eV with its self-interaction avoided. So it may belong or pass to the host, and that charge may not be stable. Its structure at a charge of +1 isn't described here, and may differ by bonds that are broken or made. Only the nearest neighbours are listed, so longer bonds may be left out. In such a compound of Bi, HSE06's gap may be too wide as well as too narrow, and the levels' depths err with it. The edges' error also passes into the formation energies of charged states, and of those with a shallow or localised carrier.", "The remaining notes are on the crystal's structure and ground state.", "Without spin–orbit coupling, a wide gap in r²SCAN of an oxide of Bi is typically within about 10% of the measured edge of absorption."]}, "run_times": {"this_property": ["Our DFT code, r²SCAN single point (25 atoms, 24 k-points): 19 s on 4 vCPUs (Intel Xeon).", "Our DFT code, HSE06 single point with band energies (25 atoms, 24 k-points, bands at 1 k-point): 2.5 min on 16 vCPUs (Intel Xeon).", "Our DFT code, r²SCAN single point with band energies (25 atoms, 72 k-points, bands at 4 k-points): 15 s on 16 vCPUs (Intel Xeon).", "Our DFT code, r²SCAN DFPT Γ-point phonons, permittivity and Born charges with their ground state (25 atoms, 24 k-points, further k-points of its own for the field's response): 2.3 min on 16 vCPUs (Intel Xeon).", "pydefect, finite-size charge corrections, 23 runs: 2 to 3 s each on 4 vCPUs, summing to 55 s.", "Its runs, timed or not, include those on the perfect crystal, and any on an element, but not those behind its hull of competing phases."]}}